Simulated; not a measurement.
{"formula": "Sc3Ag2Ga4", "space_group": "C2/m", "property": "orbital make-up of the electronic states", "method": {"name": "r²SCAN, with Löwdin's projections of the states", "program": "our DFT code", "known_error": "In our tests on 61 crystals, our DFT code and VASP agreed within 0.05 eV on a centre and 1 point on a share nine times in ten, but another choice of orbitals often changes a share by 10 to 60% of itself, and typically moves a centre by 0.1 eV, or by 0.3 for an early metal's d and 0.7 for a metal's p."}, "notes": ["Our DFT code projects the states on free atoms' orbitals, made orthogonal by Löwdin's method, and our own script averages over energy, so counts and shares are approximate.", "A shell's centre is the mean energy of the middle 80% of its filled states, over all its element's atoms, and its marks are the means around their 10% and 90% points. Its count includes its share of the bonds, so a formally empty shell has one too.", "Energies are from the Fermi level, and states are counted down to −12 eV, or −17 for Sc 3d, Ga 4s and Ga 4p. A shell may have gaps between its marks, so its centre is a mean and needn't be a level. Weight in a distant band can pull a mark far out, and the centre too.", "Densities of states are of both spins, and are converged to about 5%, except beside narrow peaks and in dips. Those at the Fermi level are averaged over about 0.1 eV, so beside a steep edge they take in its tail.", "The rest of the states lies in shells that aren't named, such as most elements' outer s, or in no orbital, as between the atoms. Most metals' empty p shells aren't projected on, so their neighbours' counts and shares take in part of that weight.", "The d shell of Sc is wide enough to take in part of the neighbours' states, so its weight in the filled states and at the Fermi level can be too high."], "values": {"filled_shells": {"Sc 3d": {"electrons_per_atom": 1.8, "centre_eV": -2.0, "lower_mark_eV": -6.1, "upper_mark_eV": -0.3}, "Ag 4d": {"electrons_per_atom": 9.7, "centre_eV": -5.63, "lower_mark_eV": -6.3, "upper_mark_eV": -4.7}, "Ga 4s": {"electrons_per_atom": 1.1, "centre_eV": -7.01, "lower_mark_eV": -9.4, "upper_mark_eV": -2.8}, "Ga 4p": {"electrons_per_atom": 2.6, "centre_eV": -3.09, "lower_mark_eV": -7.1, "upper_mark_eV": -0.9}}, "states_at_the_fermi_level_per_eV_per_atom": 0.54, "mean_states_per_eV_per_atom_in_ranges_from_the_fermi_level": {"−1.5 to 0 eV": 0.45, "−0.3 to 0 eV": 0.39, "0 to 0.3 eV": 0.65, "0 to 1.5 eV": 0.58}, "shares_at_the_fermi_level_percent": {"Sc 3d": 66, "Ga 4p": 18, "Ag 4d": 3, "Ga 4s": 2, "the rest": 9}, "states_at_the_fermi_level_per_eV_per_atom_of_its_element": {"Sc 3d": 1.07, "Ag 4d": 0.079, "Ga 4s": 0.029, "Ga 4p": 0.22}}, "structure": {"cell": {"a": 10.089, "b": 4.421, "c": 8.236, "beta": 116.79}, "sites": [["Sc", "2a", 0, 0, 0], ["Sc", "4i", 0.3344, 0, 0.3358], ["Ag", "4i", 0.3863, 0, 0.721], ["Ga", "4i", 0.0387, 0, 0.3737], ["Ga", "4i", 0.2541, 0, 0.9235]], "relaxed_in": "r²SCAN", "starting_structure": "a calculated one from the Alexandria database"}, "ground_state": {"method": "r²SCAN", "program": "our DFT code", "energy_above_hull_meV_per_atom": 4, "magnetic_order": "none"}, "notes_on_the_results": {"notes": ["Within 1.5 eV of the Fermi level the density of states, per eV and atom and averaged over about 0.1 eV, is highest (1.08) at the upper end of that range. Within 1.5 eV of the Fermi level it is lowest (0.31) at −0.50 eV."]}, "run_times": {"this_property": ["Our DFT code, r²SCAN single point with density of states (9 atoms, 9×9×9 k-mesh, 17×17×17 k-mesh for the density of states): 79 s on 16 vCPUs (AMD EPYC)."]}}